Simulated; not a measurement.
{"formula": "SrAg2InGa", "space_group": "Imm2", "property": "optical response and colour of a metal", "method": {"name": "r²SCAN", "program": "dft", "known_error": "In our tests on 21 metals, its reflectance near 633 nm missed the measured one by 4 percentage points in the median, but by 19 to 28 in copper, TiN and AuAl₂, and in an earlier test by 38 in VN."}, "notes": ["The spectrum is that of independent particles, without local fields or spin–orbit coupling. The free electrons' damping isn't calculated, but taken as 0.1 eV. The transitions between bands are smeared by 0.1 eV, and their lifetimes, which would smooth peaks and dips, are left out.", "A reflectance is a flat surface's at normal incidence, and the colour is that of its mirror reflection in daylight. They and ε are means over polarisations. The film is free-standing and has that mean ε, and the sunlight is AM1.5G. The sphere is far smaller than the wavelength, and a value for a range is a mean over photon energy.", "r²SCAN puts the filled d bands of Ag too high, so any transitions from them begin too low, in a true metal by some tenths of an eV.", "The lowest plasmon is taken as the first energy at which ε₁ rises through zero with an ε₂ under 2, or under 5 if that zero is sharp. The strongest peak of energy loss can lie far higher. Over 8 eV ε₁ often grazes zero, so the plasmon can be many eV wide, and another zero could have counted. Its energy hasn't been tested against measurement."], "structure": {"cell": {"a": 4.51, "b": 4.599, "c": 11.389}, "sites": [["Sr", "2a", 0, 0, 0], ["Ag", "2a", 0, 0, 0.3888], ["Ag", "2b", 0, 0.5, 0.7323], ["In", "2b", 0, 0.5, 0.2498], ["Ga", "2a", 0, 0, 0.6139]], "relaxed_in": "r²SCAN", "starting_structure": "a calculated one from the Alexandria database"}, "values": {"unscreened_plasma_energy_of_free_electrons_eV": 5.2, "least_unscreened_plasma_energy_over_polarisations_eV": 4.86, "polarisation_of_plasmon_and_onset": "along c", "lowest_plasmon_eV": 9.78, "interband_onset_eV": null, "reflectance_percent": {"450 nm": 62, "550 nm": 66, "633 nm": 61, "650 nm": 62}, "permittivity_at_633_nm": {"ε1": -5.8, "ε2": 19}, "interband_ε2": {"0.5 eV": 26, "0.75 eV": 32, "1 eV": 23, "1.25 eV": 19, "1.5 eV": 25, "2 eV": 19, "3 eV": 7.0, "5 eV": 4.5}, "plasmonic_quality_−ε1/ε2_at_633_nm": 0.3, "colour_CIELAB": {"L*": 85, "a*": -5, "b*": 2, "C*": 6}, "sunlight_absorbed_by_an_opaque_piece_percent": 36, "daylight_through_a_10_nm_film_percent": 23, "width_of_hyperbolic_range_eV": 0.0, "absorption_of_a_small_sphere_in_water_um2_per_um3": {"400 to 700 nm": 22, "700 to 1350 nm": 5.5}, "mean_interband_ε2_from_800_to_2500_nm": 25}, "ground_state": {"method": "r²SCAN", "program": "dft", "energy_above_hull_meV_per_atom": 27, "magnetic_order": "none"}, "notes_on_the_results": {"notes": ["The free electrons' plasma energy is 5.20 eV (4.9 along a, 5.3 along b and 5.4 along c). The plasmon is given for light polarised along c, where the crystal conducts best. With the transitions between bands, the lowest plasmon lies at 9.78 eV, where that polarisation's ε₁ rises through zero and ε₂, with the free electrons' part, is 1.2.", "Up to 8 eV, the mean ε₂ of the transitions between bands has a local peak of 27 at 1.6 eV. For light polarised along c, the ε₂ of the transitions between bands is already over 1 at 0.3 eV, the lowest energy that is looked at, so no onset is given. A clear window, in which it stays under 1 just above the plasmon, is looked for only where the plasmon lies under 5 eV.", "At 633 nm, by axis, ε is 0.87 + 25i along a, −7.2 + 17i along b and −11 + 16i along c. Depending on the polarisation, it reflects 56% along a, 61% along b and 67% along c, a contrast of 10 points by the unrounded values.", "The absorption of a small sphere of it in water has no strong, clear peak between 0.5 and 5 eV, but rises to 113 μm² per μm³ by 5 eV. The sphere's plasmon needs ε₁ near −3.5 and a small ε₂.", "From 1.17 eV to 1.66 eV, ε₁ is negative for one polarisation and positive for another, and that is the widest of several such stretches. But to count as hyperbolic it has to be larger in size than ε₂ in both, and no such range is 0.05 eV wide. Within that stretch it comes nearest at 1.35 eV, where ε is 11 + 19i along a, −5.6 + 25i along b and −12 + 20i along c."]}, "run_times": {"this_property": ["r²SCAN single point with independent-particle optics (5 atoms, 480 k-points, 240-point k-mesh for the optics, 77 bands, k·p interpolation between the k-points): 71 s on 4 vCPUs (AMD EPYC)."]}}